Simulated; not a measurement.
{"formula": "SrTe", "space_group": "Fm-3m", "property": "relaxed structure and ground state", "method": {"name": "BLYP", "program": "dft", "in_general": "The crystal is relaxed with density functional theory in a plane-wave PAW code, using BLYP, a GGA functional, with spin. DFT starts from a learned potential's guess (PET-MAD or PET-OMat) where that lies near the starting structure, and from the starting structure too where the guess goes far. A few collinear magnetic orders are tried wherever a moment survives, and the relaxation keeps the starting symmetry unless such an order lowers it. All this is at 0 K, for perfectly ordered crystals, without zero-point energy, spin–orbit coupling, a Hubbard U or long-range dispersion forces.", "caveats": ["Spin–orbit coupling, which is left out, may narrow this gap. In our tests on 257 tellurides, pooled over methods from PBE and r²SCAN to hybrids and G₀W₀, it took 0.2 eV off the gap in the median, and up to 0.6."]}, "values": {"volume_Å3_per_atom": 39.9, "density_g_per_cm3": 4.48, "formation_energy_eV_per_atom": -1.867, "band_gap_eV": 2.03, "least_direct_gap_eV": 2.69, "magnetic_order": "none"}, "structure": {"cell": {"a": 6.834}, "sites": [["Sr", "4a", 0, 0, 0], ["Te", "4b", 0.5, 0.5, 0.5]], "relaxed_in": "BLYP", "starting_structure": "a calculated one from the Materials Project", "before_relaxation": {"space_group": "Fm-3m", "cell": {"a": 6.712}, "sites": [["Sr", "4a", 0, 0, 0], ["Te", "4b", 0.5, 0.5, 0.5]]}}, "notes_on_the_results": {"notes": ["Relaxed SrTe: space group Fm-3m, 2 atoms in the primitive cell, 39.90 Å³ per atom, 4.48 g/cm³", "Neighbours: Sr has 6 Te at 3.42 Å [SrTe₆ octahedron]. Te has 6 Sr at 3.42 Å.", "Formation energy: −1.867 eV per atom, from fcc Sr (space group Fm-3m) and trigonal Te (space group P3_121).", "Magnetism: no moments survive from a start with parallel spins.", "Band gap (BLYP): 2.03 eV, indirect, from Γ to X. The least direct gap is 2.69 eV, at Γ. Spin–orbit coupling, which is left out, may narrow this gap. In our tests on 257 tellurides, pooled over methods from PBE and r²SCAN to hybrids and G₀W₀, it took 0.2 eV off the gap in the median, and up to 0.6."]}, "run_times": {"this_calculation": ["BLYP single point (2 atoms, 5×5×5 k-mesh, spin-polarised): 2 s on 4 vCPUs (Intel Xeon).", "BLYP relaxation, 2 runs (2 atoms): 2 s (8×8×8 k-mesh, 3 steps) and 5 s (5×5×5 k-mesh, 5 steps) on 4 vCPUs.", "BLYP single point with band energies, 3 runs (2 atoms, 5×5×5 k-mesh): from 1 s (bands at 12 k-points) to 3 s (bands at 47 k-points) on 4 vCPUs, summing to 6 s.", "Together these used 60 vCPU-seconds."]}}